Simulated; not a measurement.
{"formula": "Ag2HfS3", "space_group": "C2/m", "property": "band gap", "method": {"name": "HSE06, without phonons or spin–orbit coupling, but for the values that name the coupling", "program": "dft", "known_error": "In our tests on nine compounds of Cu with an early transition metal, HSE06 was usually too wide, by 0.3 eV on average, and in two such oxides of Ag it was within 0.25."}, "notes": ["The change that spin–orbit coupling makes to the gap is from HSE06 made self-consistent with it.", "Coordinates of k are in the reciprocal axes of the conventional cell."], "caution": "The crystal's structure or ground state is in some doubt; see the notes after the results.", "structure": {"cell": {"a": 6.581, "b": 11.407, "c": 6.738, "beta": 109.05}, "sites": [["Ag", "2a", 0, 0, 0], ["Ag", "2d", 0, 0.5, 0.5], ["Ag", "4g", 0, 0.3459, 0], ["Hf", "4h", 0, 0.1697, 0.5], ["S", "4i", 0.2122, 0, 0.7308], ["S", "8j", 0.2417, 0.1819, 0.2705]], "relaxed_in": "r²SCAN", "starting_structure": "a calculated one from the Alexandria database"}, "values": {"band_gap_eV": 2.06, "gap_type": "direct", "valence_top_at": "zone-boundary point k = (0, 1, 0)", "conduction_bottom_at": "zone-boundary point k = (0, 1, 0)", "least_direct_gap_eV": 2.06, "band_gap_with_spin_orbit_eV": 2.05, "least_direct_gap_with_spin_orbit_eV": 2.05}, "ground_state": {"method": "r²SCAN", "program": "dft", "energy_above_hull_meV_per_atom": 58, "band_gap_eV": 1.43, "band_gap_with_spin_orbit_eV": 1.42, "magnetic_order": "none"}, "notes_on_the_results": {"notes": ["The remaining notes are on the crystal's structure and ground state.", "Another structure of this formula, a measured one (COD 1509813) in space group Cmce, lies 51 meV per atom below the crystal."]}, "run_times": {"this_property": ["HSE06 single point with band energies, 2 runs (12 atoms): 17 s (3×3×3 k-mesh, bands at 2 k-points) and 38 s (4×4×4 k-mesh, bands at 6 k-points) on 16 vCPUs (AMD EPYC).", "HSE06+SOC single point with band energies (12 atoms, 3×3×3 k-mesh, bands at 2 k-points): 78 s on 32 vCPUs (AMD EPYC).", "Together these used 56 vCPU-minutes."]}}